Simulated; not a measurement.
{"formula": "LuPSe4", "space_group": "P-1", "property": "electric field gradients and quadrupole couplings", "method": {"name": "r²SCAN+rVV10", "program": "dft", "known_error": "In our tests on 74 crystals, 83 quadrupole couplings of various elements lay typically 10% from the measured ones, and within 25% four times in five, though small ones can be far off."}, "notes": ["The gradients are for atoms at rest. Vzz is the tensor's principal value of largest size. A coupling is the size of eQVzz/h, for the isotope's tabulated quadrupole moment Q (Stone, IAEA, INDC(NDS)-0833, 2021). A site's number counts its element's sites in the structure's order.", "Spin–orbit coupling is left out, which can move the gradients at and beside Lu. In our tests it moved some heavy elements' by next to nothing, and Bi's in Bi₂Se₃ by over half.", "The remaining notes are on the crystal's structure and ground state.", "The gap in r²SCAN+rVV10 is typically 20 to 30% too narrow, by our tests."], "structure": {"cell": {"a": 6.616, "b": 6.841, "c": 7.054, "alpha": 85.11, "beta": 88.11, "gamma": 82.18}, "sites": [["Lu", "2i", 0.2062, 0.2003, 0.0643], ["P", "2i", 0.3079, 0.7656, 0.8016], ["Se", "2i", 0.0806, 0.0333, 0.7375], ["Se", "2i", 0.1127, 0.5314, 0.7671], ["Se", "2i", 0.395, 0.7741, 0.1028], ["Se", "2i", 0.422, 0.2584, 0.3814]], "relaxed_in": "r²SCAN+rVV10", "starting_structure": "a calculated one from the Alexandria database"}, "values": {"sites": {"Lu": {"Vzz_1e21_V_per_m2": -7.96, "asymmetry": 0.67, "Vzz_axis": "at 30° to its shortest bond (to Se)", "isotope": "175Lu", "quadrupole_coupling_size_MHz": 672, "highest_NQR_line_MHz": 137}, "P": {"Vzz_1e21_V_per_m2": -1.45, "asymmetry": 0.37}, "Se1": {"Vzz_1e21_V_per_m2": 42.3, "asymmetry": 0.09}, "Se2": {"Vzz_1e21_V_per_m2": 43.4, "asymmetry": 0.08}, "Se3": {"Vzz_1e21_V_per_m2": 43.1, "asymmetry": 0.12}, "Se4": {"Vzz_1e21_V_per_m2": 45.9, "asymmetry": 0.12}}}, "ground_state": {"method": "r²SCAN+rVV10", "program": "dft", "energy_above_hull_meV_per_atom": 0, "magnetic_order": "none"}, "run_times": {"this_property": ["r²SCAN+rVV10 single point with electric field gradients (12 atoms, 140 k-points): 21 s on 16 vCPUs (Intel Xeon)."]}}